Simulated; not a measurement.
{"formula": "ScSi2", "space_group": "C2/m", "property": "orbital make-up of the electronic states", "method": {"name": "r²SCAN, with Löwdin's projections of the states", "program": "our DFT code", "known_error": "In our tests on 61 crystals, our DFT code and VASP agreed within 0.05 eV on a centre and 1 point on a share nine times in ten, but another choice of orbitals often changes a share by 10 to 60% of itself, and typically moves a centre by 0.1 eV, or by 0.3 for an early metal's d and 0.7 for a metal's p."}, "notes": ["Our DFT code projects the states on free atoms' orbitals, made orthogonal by Löwdin's method, and our own script averages over energy, so counts and shares are approximate.", "A shell's centre is the mean energy of the middle 80% of its filled states, over all its element's atoms, and its marks are the means around their 10% and 90% points. Its count includes its share of the bonds, so a formally empty shell has one too.", "Energies are from the Fermi level, and states are counted down to −17 eV. A shell may have gaps between its marks, so its centre is a mean and needn't be a level. Weight in a distant band can pull a mark far out, and the centre too.", "Densities of states are of both spins, and are converged to about 5%, except beside narrow peaks and in dips. Those at the Fermi level are averaged over about 0.1 eV, so beside a steep edge they take in its tail.", "The rest of the states lies in shells that aren't named, such as most elements' outer s, or in no orbital, as between the atoms. Most metals' empty p shells aren't projected on, so their neighbours' counts and shares take in part of that weight.", "The d shell of Sc is wide enough to take in part of the neighbours' states, so its weight in the filled states and at the Fermi level can be too high."], "caution": "The crystal's structure or ground state is in some doubt; see the notes after the results.", "structure": {"cell": {"a": 9.714, "b": 3.782, "c": 5.874, "beta": 103.99}, "sites": [["Sc", "4i", 0.1701, 0, 0.2128], ["Si", "4i", 0.1075, 0, 0.6525], ["Si", "4i", 0.4436, 0, 0.1503]], "relaxed_in": "r²SCAN", "starting_structure": "a calculated one from the Alexandria database"}, "values": {"filled_shells": {"Sc 3d": {"electrons_per_atom": 2.1, "centre_eV": -2.26, "lower_mark_eV": -6.9, "upper_mark_eV": -0.4}, "Si 3p": {"electrons_per_atom": 3.0, "centre_eV": -4.42, "lower_mark_eV": -9.1, "upper_mark_eV": -1.6}}, "states_at_the_fermi_level_per_eV_per_atom": 0.25, "mean_states_per_eV_per_atom_in_ranges_from_the_fermi_level": {"−1.5 to 0 eV": 0.34, "−0.3 to 0 eV": 0.28, "0 to 0.3 eV": 0.23, "0 to 1.5 eV": 0.54}, "shares_at_the_fermi_level_percent": {"Sc 3d": 62, "Si 3p": 27, "the rest": 10}, "states_at_the_fermi_level_per_eV_per_atom_of_its_element": {"Sc 3d": 0.46, "Si 3p": 0.1}}, "ground_state": {"method": "r²SCAN", "program": "our DFT code", "energy_above_hull_meV_per_atom": 103, "magnetic_order": "none"}, "notes_on_the_results": {"notes": ["Within 1.5 eV of the Fermi level the density of states, per eV and atom and averaged over about 0.1 eV, is highest (0.75) at the upper end of that range. Within 1.5 eV of the Fermi level it is lowest (0.20) at +0.10 eV.", "The remaining notes are on the crystal's structure and ground state.", "Another structure of this formula, one built by analogy with a form of ScGe₂, in space group Cmcm, lies 29 meV per atom below the crystal."]}, "run_times": {"this_property": ["Our DFT code, r²SCAN single point with density of states (6 atoms, 600 k-points, 4,332-point k-mesh for the density of states): 19 s on 16 vCPUs (AMD EPYC)."]}}